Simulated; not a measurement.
{"title": "On fluorinated wurtzite ZnO(10-10), with 11.9 F per nm², CH₃COCl hands one Cl to one Zn atom, and leaves with one of the surface's halogen atoms", "sort": "barrier of a ligand exchange", "process": "A model of a step in thermal atomic layer etching. Materials and reagents are varied systematically, so this pair needn't be a known or workable etch.", "equation": "F* + CH₃COCl → Cl* + CH₃COF", "notation": "A star marks what is bound to the surface. Each gas is the one written molecule, though some would condense or form dimers, as those of Al and Ga do strongly.", "surface": "fluorinated wurtzite ZnO(10-10), with 11.9 F per nm². The reacting atom is one of the top Zn atoms, chosen for its bonds to F. It starts with 4 F and 1 O as neighbours, of which no F is terminal. Only paths that hand the ligand to that atom were searched.", "series": [{"series": "On fluorides and fluorinated surfaces, CH₃COCl hands one Cl to a metal atom, and leaves with one of the surface's halogen atoms", "what_changes": "the surface", "here": "fluorinated wurtzite ZnO(10-10), with 11.9 F per nm²"}, {"series": "On fluorinated wurtzite ZnO(10-10), with 11.9 F per nm², a reagent hands one Cl to one Zn atom, and leaves with one of the surface's halogen atoms", "what_changes": "the reagent", "here": "CH₃COCl"}], "method": {"slab": "The slab was cut from the bulk crystal, with 4 bilayers, of which the lowest 2 are held. Some of the top layer's O were each exchanged for two F, at places that were sought with the learned potential PET-MAD and ranked in r²SCAN+rVV10. That layer is an oxyfluoride, with about a quarter of the F below the surface. Its back has the same ending, which is held too. For this record DFT relaxed all but the 72 held atoms of the slab's 144 (Zn₆₄O₄₈F₃₂), in a periodic cell of 12.23 by 12.23 Å at 116° (1.34 nm²) that is 30 Å high.", "dft": "Plane-wave PAW DFT, with a cutoff of 570 eV (around which the plane waves fade out), the Γ point alone, Gaussian smearing of 0.02 eV and a dipole correction. Each gas is one molecule in a box, at the same cutoff. Structures were converged on r²SCAN+rVV10's own forces, to 0.03 eV/Å unless a doubt says otherwise, by our optimiser, in which a learned potential only chooses the next point. Each energy is then a single point with a search for lower electronic states, magnetic ones included. The values in HSE06-D3(BJ), rev-vdW-DF2, RPBE and ωB97M-V are such single points on r²SCAN+rVV10's structures, and not those methods' own minima or saddles. RPBE has no dispersion term, so can put a state that dispersion binds, as it does a large adsorbed molecule, far too high.", "search": "Paths were searched with the potential PET-MAD (PET-MAD-S 1.6, learned from r²SCAN without spin), with D3(BJ) added. From 16 choices of reacting atoms it relaxed 248 poses with the bonds half made, tried to climb from 34 of them to saddles, and drove the bonds from 20 other starts, and found 42 paths, repeats included. The choices were of these sorts: C goes to a bridging F of the same Zn atom; C goes to a bridging F that isn't bonded to that Zn atom. 5 of the lowest paths were then tried in DFT. The record gives one that runs downhill from the gas if there is one, and otherwise the lowest, preferring those without side reactions. Each saddle has a negative curvature in DFT, and was followed down on both sides. A lower path, or another reaction altogether, may exist. Any barrier between the gas and the path's start wasn't searched for in DFT. Where a path's products lie above its saddle, it was ranked mostly by their energy in the potential. The potential also searched for deeper bound states, from about 30 starts in which the ligand had already passed.", "zero_point_terms": "They are harmonic, from the vibrations of 14 atoms at and around the reacting bonds, with all the others held.", "warnings": "The optimiser's points go through the program's interface for dynamics, which can warn of a trajectory's energy whenever the search jumps to an unrelated structure. A real change of electronic state at a given structure shows against its single point, and is then listed as a doubt."}, "known_errors": ["This sort missed our check against the temperatures at which chlorosilanes begin to exchange Cl for F on fluoride powders, which tests only an order. Over 14 cases, the path's highest point over the free reagent in r²SCAN+rVV10 put 16 of 22 like pairs (73%) in the measured order, where the mark was 75% and chance gives 50%. No other reagent or sort of surface was tested. Si(CH₃)₄, which doesn't react, lay above SiCl₄ on 5 of the 5 fluorides that have both values, where the mark was 5 of 6. No single step's measured barrier was found.", "A search with twice the effort and another seed led DFT to a highest saddle or a product over 0.1 eV lower in 8 of 28 repeated cases (by up to 1.19 eV), and to another sort of outcome in 3. On bare oxides alone, it found a lower one in 4 of 7. A finer k-mesh changed 14 cases' energies by 0.003 eV on average (0.4% of their mean size), and by at most 0.01.", "Molecules and crystals passed our check of the changes between like cases, against measured or tabulated enthalpies, which include the vibrations that these energies lack. r²SCAN+rVV10's mean errors, with their shares of the enthalpies' mean size, were 0.17 eV (5%) for 19 sublimations of halides, 0.10 eV (9%) for 13 gaseous dimers and adducts, 0.31 eV (33%) for 9 gas reactions that each exchange two to four F for Cl (half of it from InF₃ alone) and 0.33 eV (35%) for 4 reactions that form gaseous acetylacetonates. In the first two groups its values mostly lie above the enthalpies. On r²SCAN+rVV10's structures the four shares were 4, 8, 50 and 52% in HSE06-D3(BJ); 11, 10, 39 and 46% in rev-vdW-DF2; 43, 42, 41 and 53% in RPBE; 4, 5, 35 and 24% in ωB97M-V.", "Energies are electronic ones, extrapolated to no smearing, with no zero-point, thermal or entropy terms and no spin–orbit coupling. They hold for this slab and coverage, and the slab's size wasn't varied for this case."], "doubts": ["Some of these results are doubtful; see the notes after them."], "reacting_bonds": {"site_and_mechanism": "C goes to a bridging F of the same Zn atom", "bonds_to_form": ["Cl147–Zn131", "C145–F144"], "bonds_to_break": ["C145–Cl147"], "bonds_free_to_break_or_stay": ["F144–Zn131"]}, "outcome": "One saddle was found on the path. This path's largest rise is from the path's end to the products apart. Off this path, a larger rise is the leaving molecule's desorption (with any later settling of the surface), after the exchange, from the most strongly bound state that a separate search found.", "values": [{"quantity": "barrier", "definition": "The energy of the saddle less that of the adsorbed complex. The path itself starts 0.21 eV above the latter, and no barrier between those two was calculated.", "eV": {"r²SCAN+rVV10": 0.22, "HSE06-D3(BJ)": 0.58, "rev-vdW-DF2": 0.48, "RPBE": 1.16, "ωB97M-V": 0.29}, "agreement": "The slab's 4 methods with dispersion span 0.36 eV, or 164% of r²SCAN+rVV10's value.", "zero_point_term_to_add_eV": {"r²SCAN+rVV10": -0.04}}, {"quantity": "saddle's energy from the gas", "definition": "The energy of the saddle less that of the reactants apart. It's negative where the saddle lies below the gas's level.", "eV": {"r²SCAN+rVV10": -0.58, "HSE06-D3(BJ)": -0.21, "rev-vdW-DF2": -0.21, "RPBE": 0.99, "ωB97M-V": -0.54}, "agreement": "The slab's 4 methods with dispersion agree on the sign, and span 0.37 eV, or 64% of r²SCAN+rVV10's value. RPBE, without dispersion, has the opposite sign to r²SCAN+rVV10.", "zero_point_term_to_add_eV": {"r²SCAN+rVV10": 0.0}}, {"quantity": "reverse barrier", "definition": "The energy of the saddle less that of the path's end.", "eV": {"r²SCAN+rVV10": 0.54, "HSE06-D3(BJ)": 0.86, "rev-vdW-DF2": 0.66, "RPBE": 1.12, "ωB97M-V": 0.62}, "agreement": "The slab's 4 methods with dispersion span 0.32 eV, or 59% of r²SCAN+rVV10's value.", "zero_point_term_to_add_eV": {"r²SCAN+rVV10": -0.04}}, {"quantity": "largest rise", "definition": "Each method's own largest rise from one state to a later one, between the reactants and the products, among the path's states that it calculated. In r²SCAN+rVV10 it's from the path's end to the products apart.", "eV": {"r²SCAN+rVV10": 0.42, "HSE06-D3(BJ)": 0.58, "rev-vdW-DF2": 0.48, "RPBE": 1.16, "ωB97M-V": 0.41}, "agreement": "The slab's 4 methods with dispersion span 0.17 eV, or 40% of r²SCAN+rVV10's value.", "zero_point_term_to_add_eV": {"r²SCAN+rVV10": -0.02}}, {"quantity": "adsorption energy", "definition": "The energy of the adsorbed complex less that of the reactants apart. It's negative where the gas binds, before it reacts. Only places near the reacting sites were searched.", "eV": {"r²SCAN+rVV10": -0.8, "HSE06-D3(BJ)": -0.8, "rev-vdW-DF2": -0.7, "RPBE": -0.17, "ωB97M-V": -0.83}, "agreement": "The slab's 4 methods with dispersion agree on the sign, and span 0.13 eV, or 16% of r²SCAN+rVV10's value. RPBE, without dispersion, has the same sign as r²SCAN+rVV10.", "zero_point_term_to_add_eV": {"r²SCAN+rVV10": 0.03}}, {"quantity": "reaction energy", "definition": "The energy of the products apart less that of the reactants apart. It's negative where the step releases energy. The surface after was relaxed from this path's end, and may not be in its lowest form.", "eV": {"r²SCAN+rVV10": -0.71, "HSE06-D3(BJ)": -0.81, "rev-vdW-DF2": -0.64, "RPBE": -0.53, "ωB97M-V": -0.76}, "agreement": "The slab's 4 methods with dispersion agree on the sign, and span 0.17 eV, or 24% of r²SCAN+rVV10's value. RPBE, without dispersion, has the same sign as r²SCAN+rVV10.", "zero_point_term_to_add_eV": {"r²SCAN+rVV10": 0.02}}, {"quantity": "reaction energy before anything leaves", "definition": "The energy of the path's end less that of the reactants apart.", "eV": {"r²SCAN+rVV10": -1.13, "HSE06-D3(BJ)": -1.07, "rev-vdW-DF2": -0.87, "RPBE": -0.13, "ωB97M-V": -1.16}, "agreement": "The slab's 4 methods with dispersion agree on the sign, and span 0.29 eV, or 26% of r²SCAN+rVV10's value. RPBE, without dispersion, has the same sign as r²SCAN+rVV10.", "zero_point_term_to_add_eV": {"r²SCAN+rVV10": 0.04}}, {"quantity": "desorption energy of what leaves", "definition": "The energy of the products apart less that of the path's end. It includes the surface's relaxation afterwards, and no barrier to it was searched for.", "eV": {"r²SCAN+rVV10": 0.42, "HSE06-D3(BJ)": 0.27, "rev-vdW-DF2": 0.24, "RPBE": -0.4, "ωB97M-V": 0.41}, "agreement": "The slab's 4 methods with dispersion agree on the sign, and span 0.18 eV, or 43% of r²SCAN+rVV10's value. RPBE, without dispersion, has the opposite sign to r²SCAN+rVV10.", "zero_point_term_to_add_eV": {"r²SCAN+rVV10": -0.02}}, {"quantity": "energy of the deepest bound state that a separate search found", "definition": "From the reactants apart. The potential proposed it, and DFT relaxed it. The way into it wasn't calculated. In it the exchange is done, and the molecule that is to leave is still adsorbed. It has the bonds Zn129–O146 2.22, Zn131–Cl147 2.30, Zn133–Cl147 2.29, F144–C145 1.33, C145–O146 1.20 and C145–C148 1.48 Å.", "eV": {"r²SCAN+rVV10": -1.51, "HSE06-D3(BJ)": -1.41, "rev-vdW-DF2": -1.15, "RPBE": -0.26, "ωB97M-V": -1.5}, "agreement": "The slab's 4 methods with dispersion agree on the sign, and span 0.36 eV, or 24% of r²SCAN+rVV10's value. RPBE, without dispersion, has the same sign as r²SCAN+rVV10."}, {"quantity": "rise from that state", "definition": "The energy of the leaving gas and the surface after the step, less that state's. It is the leaving molecule's desorption (with any later settling of the surface), after the exchange, from the most strongly bound state that a separate search found. It matters only if the molecule reaches that state. The other values count from the path's own states.", "eV": {"r²SCAN+rVV10": 0.8, "HSE06-D3(BJ)": 0.6, "rev-vdW-DF2": 0.52, "RPBE": -0.27, "ωB97M-V": 0.74}, "agreement": "The slab's 4 methods with dispersion span 0.28 eV, or 35% of r²SCAN+rVV10's value. RPBE, without dispersion, has the opposite sign to r²SCAN+rVV10."}], "rate_constants": {"about": "log₁₀ of rates in s⁻¹ over one saddle at one site, by harmonic transition-state theory. Each takes its method's energies, and r²SCAN+rVV10's quantum vibrations of the atoms that the zero-point terms cover, with those under 50 cm⁻¹ raised to that. The spread is that of the methods with dispersion. It isn't the whole error, since tunnelling, other paths, anharmonic motion and the other atoms' entropy are left out. None is given where a barrier is too low for the theory, or from a molecule that the method binds by under 3kT. They haven't been checked against measurements, and aren't rates of growth or etching.", "tables": [{"of": "From the gas over the saddle. It's for a free site and an ideal gas at 1 Torr, and holds while adsorbed molecules mostly desorb again. None is given where they would mostly fill the site.", "rates": [{"celsius": 150, "log10_per_second": {"r²SCAN+rVV10": null, "HSE06-D3(BJ)": 2.5, "rev-vdW-DF2": 2.5, "RPBE": -11.8, "ωB97M-V": null}}, {"celsius": 250, "log10_per_second": {"r²SCAN+rVV10": null, "HSE06-D3(BJ)": 2.2, "rev-vdW-DF2": 2.2, "RPBE": -9.4, "ωB97M-V": null}}, {"celsius": 350, "log10_per_second": {"r²SCAN+rVV10": null, "HSE06-D3(BJ)": 2.0, "rev-vdW-DF2": 2.0, "RPBE": -7.7, "ωB97M-V": 4.7}}]}, {"of": "From the adsorbed complex over the saddle. The molecule can desorb instead, so this doesn't rank gases by how readily they react. Another stretch of the step rises by more than this barrier, so the whole step can be slower.", "rates": [{"celsius": 150, "log10_per_second": {"r²SCAN+rVV10": 9.8, "HSE06-D3(BJ)": 5.5, "rev-vdW-DF2": 6.7, "RPBE": -1.3, "ωB97M-V": 9.0}, "spread_in_decades": 4.3}, {"celsius": 250, "log10_per_second": {"r²SCAN+rVV10": 10.3, "HSE06-D3(BJ)": 6.8, "rev-vdW-DF2": 7.8, "RPBE": null, "ωB97M-V": 9.6}, "spread_in_decades": 3.5}, {"celsius": 350, "log10_per_second": {"r²SCAN+rVV10": 10.6, "HSE06-D3(BJ)": 7.7, "rev-vdW-DF2": 8.5, "RPBE": null, "ωB97M-V": 10.1}, "spread_in_decades": 2.9}]}, {"of": "Backwards from the path's end over the saddle. The molecule can desorb instead, so this doesn't rank gases by how readily they react.", "rates": [{"celsius": 150, "log10_per_second": {"r²SCAN+rVV10": 5.5, "HSE06-D3(BJ)": 1.8, "rev-vdW-DF2": 4.1, "RPBE": null, "ωB97M-V": 4.6}, "spread_in_decades": 3.7}, {"celsius": 250, "log10_per_second": {"r²SCAN+rVV10": 6.7, "HSE06-D3(BJ)": 3.7, "rev-vdW-DF2": 5.6, "RPBE": null, "ωB97M-V": 6.0}, "spread_in_decades": 3.0}, {"celsius": 350, "log10_per_second": {"r²SCAN+rVV10": 7.5, "HSE06-D3(BJ)": 4.9, "rev-vdW-DF2": 6.6, "RPBE": null, "ωB97M-V": 6.9}, "spread_in_decades": 2.6}]}]}, "states": {"about": "All of these are r²SCAN+rVV10's, unless a key names another method. An atom's number is its place in the cell, and a bonded neighbour is any atom within about 1.3 times the sum of the covalent radii, which at a saddle can be a mere contact. Energies count from the surface before the step, with any arriving gas far away. An imaginary wavenumber is from DFT's curvature along a direction that the optimiser's model gave, so its size is a lower limit. Stiff vibrations are the harmonic ones above 1300 cm⁻¹, of the atoms around the reacting bonds alone. A slab's gap and edges are those of the whole thin slab at its k-points, surface states and underside included, so they aren't the material's own. Where a molecule has no bound empty level, its LUMO is a state of its box. The dipole is the whole cell's, and is positive where its positive end is on top.", "in_order": [{"state": "the surface before the step", "is": "a minimum", "lengths_Å": {"F144–Zn131": 1.94}, "bonded_neighbours_Å": {"Zn131": "F139 1.92, F144 1.94, F122 2.08, F107 2.23, O117 2.01", "F144": "Zn131 1.94, Zn133 1.94"}, "bader_charges_e": {"Zn131": 1.46, "F144": -0.74}, "gap_eV": {"r²SCAN+rVV10": 1.79, "HSE06-D3(BJ)": 3.08}, "band_edges_from_the_vacuum_eV": {"r²SCAN+rVV10": {"highest_filled": -7.93, "lowest_empty": -6.14}, "HSE06-D3(BJ)": {"highest_filled": -8.88, "lowest_empty": -5.8}}, "dipole_e_Å": -0.04}, {"state": "the arriving gas", "is": "a molecule of C₂H₃OCl", "lengths_Å": {"C145–Cl147": 1.81}, "stiff_vibrations_per_cm": [1375, 1459, 1459, 1877, 3051, 3125, 3156], "bonded_neighbours_Å": {"C145": "O146 1.18, C148 1.49, Cl147 1.81", "Cl147": "C145 1.81"}, "bader_charges_e": {"C145": 1.24, "Cl147": -0.28}, "homo_lumo_gap_eV": {"r²SCAN+rVV10": 5.43, "HSE06-D3(BJ)": 6.7}}, {"state": "the adsorbed complex", "is": "a minimum off the path, the lowest that was found with the gas whole, which may lie at another site", "energy_eV": -0.8, "lengths_Å": {"C145–Cl147": 1.75, "O146–Zn136": 2.06, "C145–Zn136": 3.02}, "stiff_vibrations_per_cm": [1372, 1446, 1456, 1736, 3046, 3119, 3162], "bonded_neighbours_Å": {"Zn136": "O128 1.88, O146 2.06, F141 1.90, F139 1.93", "C145": "O146 1.21, C148 1.48, Cl147 1.75", "O146": "C145 1.21, Zn136 2.06", "Cl147": "C145 1.75"}, "bader_charges_e": {"Zn136": 1.45, "C145": 1.17, "O146": -1.2, "Cl147": -0.16, "sum over the atoms from the gas": 0.08}, "gap_eV": {"r²SCAN+rVV10": 1.77, "HSE06-D3(BJ)": 3.06}, "dipole_e_Å": 0.87, "other_bonds_since_the_reactants": "F106–Zn133 and Zn136–O146 formed, and F106–Zn130 and O120–Zn136 parted"}, {"state": "the path's start", "is": "a minimum", "energy_eV": -0.6, "lengths_Å": {"Cl147–Zn131": 2.51, "C145–F144": 2.8, "C145–Cl147": 2.17, "F144–Zn131": 2.01}, "other_bonds_since_the_reactants": "Zn112–F144, Zn113–F144 and Zn133–Cl147 formed, and Zn133–F144 parted"}, {"state": "the saddle", "is": "a saddle", "energy_eV": -0.58, "lengths_Å": {"Cl147–Zn131": 2.43, "C145–F144": 2.59, "C145–Cl147": 2.48, "F144–Zn131": 2.03}, "angles_deg": {"C145–Cl147–Zn131": 91, "F144–Zn131–Cl147": 91, "Cl147–C145–F144": 78, "Zn131–F144–C145": 98}, "imaginary_wavenumber_per_cm": 56, "stiff_vibrations_per_cm": [1371, 1413, 1437, 2226, 3000, 3092, 3107], "bonded_neighbours_Å": {"Zn131": "F139 2.00, F144 2.03, F122 2.08, F107 2.15, O117 2.06, Cl147 2.43", "F144": "Zn131 2.03, Zn113 2.13, Zn112 2.16", "C145": "O146 1.13, C148 1.44", "Cl147": "Zn133 2.42, Zn131 2.43"}, "bader_charges_e": {"Zn131": 1.43, "F144": -0.78, "C145": 1.27, "Cl147": -0.56}, "gap_eV": {"r²SCAN+rVV10": 1.84, "HSE06-D3(BJ)": 3.14}, "dipole_e_Å": 1.04, "other_bonds_since_the_reactants": "Zn112–F144, Zn113–F144 and Zn133–Cl147 formed, and Zn133–F144 parted"}, {"state": "the path's end", "is": "a minimum", "energy_eV": -1.13, "lengths_Å": {"Cl147–Zn131": 2.31, "C145–F144": 1.41, "C145–Cl147": 3.29, "F144–Zn131": 2.82}, "stiff_vibrations_per_cm": [1383, 1457, 1466, 1930, 3051, 3122, 3173], "bonded_neighbours_Å": {"Zn131": "F139 1.93, F122 2.09, F107 2.25, O117 2.01, Cl147 2.31", "F144": "C145 1.41", "C145": "O146 1.18, F144 1.41, C148 1.48", "Cl147": "Zn133 2.30, Zn131 2.31"}, "bader_charges_e": {"Zn131": 1.39, "F144": -0.68, "C145": 1.61, "Cl147": -0.59}, "gap_eV": {"r²SCAN+rVV10": 1.78, "HSE06-D3(BJ)": 3.05}, "dipole_e_Å": 0.44, "other_bonds_since_the_reactants": "Zn133–Cl147 formed, and Zn133–F144 parted"}, {"state": "the surface after the step", "is": "a minimum", "lengths_Å": {"Cl147–Zn131": 2.29}, "bonded_neighbours_Å": {"Zn131": "F139 1.93, F122 2.08, F107 2.20, O117 2.02, Cl147 2.29", "Cl147": "Zn133 2.28, Zn131 2.29"}, "bader_charges_e": {"Zn131": 1.39, "Cl147": -0.58}, "gap_eV": {"r²SCAN+rVV10": 1.79, "HSE06-D3(BJ)": 3.07}, "band_edges_from_the_vacuum_eV": {"r²SCAN+rVV10": {"highest_filled": -7.9, "lowest_empty": -6.11}, "HSE06-D3(BJ)": {"highest_filled": -8.85, "lowest_empty": -5.78}}, "dipole_e_Å": -0.02, "other_bonds_since_the_reactants": "Zn133–Cl147 formed"}, {"state": "the leaving gas", "is": "a molecule of C₂H₃OF", "lengths_Å": {"C145–F144": 1.37}, "stiff_vibrations_per_cm": [1386, 1463, 1468, 1900, 3058, 3121, 3172], "bonded_neighbours_Å": {"F144": "C145 1.37", "C145": "O146 1.18, F144 1.37, C148 1.49"}, "bader_charges_e": {"F144": -0.66, "C145": 1.67}, "homo_lumo_gap_eV": {"r²SCAN+rVV10": 6.3, "HSE06-D3(BJ)": 7.74}}]}, "structures": {"about": "Positions in Å of the reacting groups and the atoms that hold them, with the vacuum along +z. The minima and saddles are r²SCAN+rVV10's. The slab is periodic in its plane, so two bonded atoms may be printed a cell apart.", "the path's start": "F107 -1.07 4.57 15.88; Zn112 -2.88 5.56 16.21; Zn113 -1.06 8.15 16.23; O117 0.67 7.16 16.26; F122 1.85 4.51 16.90; Zn131 0.12 5.55 17.38; Zn133 1.94 8.12 17.44; F139 -0.81 4.14 18.41; F144 -1.59 6.59 17.56; C145 -0.77 7.74 19.98; O146 -0.68 8.88 19.89; Cl147 1.06 6.75 19.38; C148 -1.66 6.68 20.44; H149 -1.34 6.41 21.44; H150 -2.67 7.11 20.45; H151 -1.61 5.80 19.79", "the saddle": "F107 -1.06 4.61 15.88; Zn112 -2.87 5.56 16.22; Zn113 -1.03 8.15 16.23; O117 0.68 7.16 16.27; F122 1.85 4.50 16.89; Zn131 0.13 5.54 17.41; Zn133 1.95 8.00 17.55; F139 -0.87 4.13 18.41; F144 -1.59 6.62 17.59; C145 -1.12 7.62 19.93; O146 -0.93 8.73 19.83; Cl147 1.08 6.63 19.36; C148 -1.88 6.46 20.31; H149 -1.71 6.32 21.38; H150 -2.92 6.72 20.11; H151 -1.58 5.58 19.75", "the path's end": "F107 -1.07 4.81 15.84; Zn112 -2.98 5.40 16.07; Zn113 -0.94 8.26 16.23; O117 0.62 7.13 16.37; F122 1.87 4.46 16.82; Zn131 0.22 5.54 17.53; Zn133 2.03 7.89 17.73; F139 -0.97 4.21 18.28; F144 -1.43 7.42 18.83; C145 -1.27 8.19 20.00; O146 -0.56 9.14 19.95; Cl147 1.40 6.38 19.33; C148 -2.06 7.59 21.09; H149 -1.95 8.18 21.99; H150 -3.10 7.54 20.78; H151 -1.71 6.57 21.25", "the deeper bound state": "F107 -1.09 4.81 15.84; O117 0.63 7.11 16.29; F122 1.85 4.46 16.89; Zn129 7.99 8.35 17.60; Zn131 0.17 5.55 17.47; Zn133 1.97 7.94 17.65; F139 -0.94 4.17 18.26; F144 7.20 11.11 19.86; C145 6.31 10.14 19.65; O146 6.39 9.47 18.65; Cl147 0.86 6.78 19.28; C148 5.34 9.98 20.75; H149 5.04 10.96 21.12; H150 4.49 9.40 20.41; H151 5.85 9.44 21.56"}, "notes_on_the_results": {"doubts": ["By the adsorbed complex, F106–Zn130 parted too. The equation doesn't show that, and the energies include it.", "At the path's start F144 has already moved 2.9 Å, and bonded to a new metal atom. That move's saddle wasn't sought, and may be the higher one.", "In the adsorbed complex, from which the barrier counts, the gas is bonded to Zn136 and not to the reacting site. It binds there by 0.80 eV in r²SCAN+rVV10, so much of that value may be its release, and not the reaction's own barrier."]}, "run_times": ["search for a molecule's low forms with the learned potential OrbMol-v2, 2 runs (7 atoms): 13 to 15 s each on 8 vCPUs (AMD EPYC).", "search for the step's paths with the learned potential PET-MAD and D3(BJ) (151 atoms): 6,463 s on 16 vCPUs (AMD EPYC).", "r²SCAN+rVV10 relaxation, with the learned potential PET-MAD choosing the steps, 13 runs (144 to 151 atoms): 44 to 281 s each on 16 vCPUs (AMD EPYC, Intel Xeon).", "r²SCAN+rVV10 single point, with a search for lower electronic states, 16 runs (144 to 151 atoms): 71 to 233 s each on 16 vCPUs (AMD EPYC, AMD EPYC 9755, Intel Xeon, Intel Xeon 6975P-C).", "r²SCAN+rVV10 relaxation of a molecule in the DFT code, with the learned potential PET-MAD choosing the steps, 3 runs (7 atoms): 22 to 32 s each on 8 vCPUs (AMD EPYC, Intel Xeon).", "r²SCAN+rVV10 single point of a molecule in the DFT code, with a search for lower electronic states, 5 runs (7 atoms): 32 to 62 s each on 8 vCPUs (AMD EPYC 9755, Intel Xeon).", "r²SCAN+rVV10 search for saddles and their ends in the DFT code, with the learned potential PET-MAD choosing the steps (151 atoms): 1,940 s on 16 vCPUs (AMD EPYC).", "rev-vdW-DF2 single point of a molecule in the DFT code, with a search for lower electronic states, 4 runs (7 atoms): 23 to 40 s each on 8 vCPUs (AMD EPYC, AMD EPYC 9755, Intel Xeon).", "RPBE single point of a molecule in the DFT code, with a search for lower electronic states, 4 runs (7 atoms): 14 to 24 s each on 8 vCPUs (AMD EPYC, AMD EPYC 9755, Intel Xeon).", "HSE06-D3(BJ) single point of a molecule in the DFT code, with a search for lower electronic states, 4 runs (7 atoms): 25 to 56 s each on 8 vCPUs (AMD EPYC, AMD EPYC 9755, Intel Xeon).", "ωB97M-V single point of a molecule in the DFT code, with a search for lower electronic states, 2 runs (7 atoms): 91 to 201 s each on 8 vCPUs (AMD EPYC 9755, Intel Xeon).", "rev-vdW-DF2 single point, with a search for lower electronic states, 4 runs (144 to 151 atoms): 48 to 158 s each on 16 vCPUs (AMD EPYC, Intel Xeon).", "RPBE single point, with a search for lower electronic states, 4 runs (144 to 151 atoms): 33 to 110 s each on 16 vCPUs (AMD EPYC, Intel Xeon).", "HSE06-D3(BJ) single point, with a search for lower electronic states, 3 runs (144 to 151 atoms): 15 to 20 s each on one H100.", "ωB97M-V single point, with a search for lower electronic states, 2 runs (144 to 151 atoms): 29 to 38 s each on one H100.", "rev-vdW-DF2 single points on 4 structures in the DFT code, with a search for lower electronic states (151 atoms): 344 s on 16 vCPUs (AMD EPYC).", "RPBE single points on 4 structures in the DFT code, with a search for lower electronic states (151 atoms): 424 s on 16 vCPUs (AMD EPYC 9755).", "HSE06-D3(BJ) single points on 4 structures in the DFT code, with a search for lower electronic states (151 atoms): 70 s on one H100.", "ωB97M-V single points on 4 structures in the DFT code, with a search for lower electronic states (151 atoms): 166 s on one H100.", "r²SCAN+rVV10 force constants by finite differences in the DFT code, 5 runs (144 to 151 atoms): 546 to 2,000 s each on 16 vCPUs (AMD EPYC, Intel Xeon).", "r²SCAN+rVV10 force constants by finite differences in the DFT code, 2 runs (7 atoms): 199 to 231 s each on 8 vCPUs (Intel Xeon).", "search for bound states with the learned potential PET-MAD and D3(BJ) (151 atoms): 468 s on 16 vCPUs (AMD EPYC).", "HSE06-D3(BJ) single point, with a search for lower electronic states (144 atoms): 15 s on one H200.", "ωB97M-V single point, with a search for lower electronic states, 2 runs (144 atoms): 29 to 31 s each on one H200.", "search for low forms with the learned potential PET-MAD and D3(BJ) (144 atoms): 975 s on 16 vCPUs (AMD EPYC).", "r²SCAN+rVV10 relaxation of a molecule in the DFT code, with the learned potential OrbMol-v2 choosing the steps, 2 runs (7 atoms): 31 to 32 s each on 16 vCPUs (AMD EPYC, Intel Xeon).", "a run of the DFT code that needed more memory, 2 runs (7 atoms): 45 to 50 s each on 8 vCPUs (AMD EPYC).", "ωB97M-V single point of a molecule in the DFT code, with a search for lower electronic states, 2 runs (7 atoms): 120 to 177 s each on 16 vCPUs (AMD EPYC 9755)."]}